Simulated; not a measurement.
{"formula": "AgSnO(AsO4)", "space_group": "C2/c", "property": "spin–orbit splittings at the band edges", "method": {"name": "r²SCAN with spin–orbit coupling", "program": "dft", "known_error": "In our tests on 11 semiconductors with no atom heavier than tellurium, r²SCAN's split-off energies were typically 5% under the measured ones (in Carrier and Wei, arXiv:cond-mat/0403409), while its gaps are usually too narrow, and its spin splittings have had only one test against measurement (Sakano et al., arXiv:1205.3005)."}, "notes": ["The bands, and so the gap, were made self-consistent with spin–orbit coupling, with no atom moved.", "The crystal has an inversion, which with time reversal keeps every level twofold, so no band's spins are split.", "Coordinates of k are in the reciprocal axes of the conventional cell.", "The remaining notes are on the crystal's structure and ground state.", "r²SCAN puts Cu's and Ag's filled d levels too high, so such a compound's gap is typically 0.8 to 1.5 eV too narrow, and can close."], "structure": {"cell": {"a": 6.998, "b": 9.05, "c": 7.32, "beta": 114.95}, "sites": [["Ag", "4e", 0, 0.3321, 0.25], ["Sn", "4a", 0, 0, 0], ["As", "4e", 0, 0.6819, 0.25], ["O", "4e", 0, 0.0788, 0.25], ["O", "8f", 0.1032, 0.2114, 0.6235], ["O", "8f", 0.1838, 0.4315, 0.9159]], "relaxed_in": "r²SCAN", "starting_structure": "a calculated one from the Alexandria database"}, "values": {"r²SCAN_gap_without_the_coupling_eV": 1.08, "r²SCAN_gap_with_the_coupling_eV": 1.03, "valence_top_at": "zone-boundary point k = (0, 1, 0)", "conduction_bottom_at": "Γ", "valence_spin_splitting_meV": 0, "valence_spin_splitting_coefficient_α_eV_Å": 0, "conduction_spin_splitting_meV": 0, "conduction_spin_splitting_coefficient_α_eV_Å": 0}, "ground_state": {"method": "r²SCAN", "program": "dft", "energy_above_hull_meV_per_atom": 2, "magnetic_order": "none"}, "notes_on_the_results": {"notes": ["Without the coupling, neither edge is a threefold level that lies clear of the other bands, so no split-off energy is given."]}, "run_times": {"this_property": ["r²SCAN+SOC single point with band energies (16 atoms, 45 k-points, with a search for the band edges over many further k-points): 22 s on 16 vCPUs (AMD EPYC)."]}}